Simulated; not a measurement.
{"material": "Fm-3m ZrB₁₂(111) on P4/mmm TaRu(111)", "family": "joints between two conductors", "design": {"substrate": "TaRu", "film": "ZrB12", "fit": 1}, "method": "One abrupt interface between two stoichiometric slabs in vacuum, at 0 K, with the film strained to the substrate. Indices are on the axes of each space group's standard setting. Each crystal was relaxed beforehand in r²SCAN+rVV10 in VASP. The learned potential PET-MAD ranked its faces and endings, and with D3 chose the arrangement, and but for magnetic metals and some other magnets set the film's thinning and inner displacements and each slab's far face, which DFT holds as they are. r²SCAN+rVV10 in our DFT code (PAW, 480 eV, dipole correction) relaxed up to 6 Å on each side of the interface, and the same atoms of each slab alone, for up to three pairs of endings. The values are those of the pair with the highest work of separation less the cost of its two cuts, which is the potential's less what the bare slabs gain in DFT.", "check_against_measurements": {"summary": "The works were compared with published values for 30 pairs. The 6 pairs of solid elements, whose values rest on estimated surface energies, were 0.27 J/m² off (root mean square), but the 24 of a metal on a carbide, nitride or boride, mostly measured as liquid drops and then raised by 28% (the median by which the solid metals' calculated surface energies exceed their liquids' measured surface tensions), were 1.3 J/m² too high on average, and their differences hardly beat predicting none (1.15 against 1.26 J/m²). The work functions of 41 faces, nearly all of elements, were 0.31 eV off, and 0.11 eV too low on average. Works between other compounds, and the distance, are unchecked. About a fifth of the library was added after this comparison: most of its magnets, ordered alloys and semimetals, every crystal of over 24 atoms, and those with Pr, Nd or a noble gas.", "properties": {"work of separation": {"bar": "missed, with an error in a change of 1.18 J/m², against a bar of 0.45 and 1.44 for predicting no change", "least_change_taken_as_resolved": "1.45 J/m²"}, "contact potential": {"bar": "missed, with an error in a change of 0.41 eV, against a bar of 0.30 and 0.82 for predicting no change", "least_change_taken_as_resolved": "0.45 eV"}}}, "warnings": ["Nothing tests whether the two crystals would react, or whether this interface could be grown. Other faces, endings or oxygen contents can give very different values."], "substrate": {"formula": "TaRu", "space_group": "P4/mmm", "lattice_lengths_A": [3.042, 3.042, 3.378], "face": "(111)", "cells_in_the_ending": 1, "outer_planes_before_relaxing": "Ru, Ta at 0.9 Å, Ru at 1.8 Å, Ta at 2.7 Å", "bare_work_function_eV": 4.55}, "film": {"formula": "ZrB12", "space_group": "Fm-3m", "lattice_lengths_A": [7.388, 7.388, 7.388], "face": "(111)", "cells_in_the_ending": 1, "outer_planes_before_relaxing": "B₆, B₃ at 1.4 Å, Zr at 2.1 Å, B₃ at 2.8 Å", "note": "The lattice lengths are the unstrained crystal's, and the bare levels the strained film's.", "bare_work_function_eV": 6.12}, "fit": "3 cells of ZrB₁₂(111) on 4 of TaRu(111), with [11-2] along [1-10], in 68.9 Å² and 173 atoms; the film is strained by +2.2% and −4.9% in the plane and +0.4% along its normal", "values": {"work_of_separation_J_per_m2": 5.4, "shortest_distance_across_A": 2.05, "contact_potential_eV": 1.56}, "standard_errors": {}, "definitions": {"work_of_separation_J_per_m2": "The energy to part the interface into two relaxed slabs, with the film still strained.", "shortest_distance_across_A": "The shortest distance between an atom of the substrate and one of the film.", "contact_potential_eV": "The film's work function less the substrate's, on the bare faces that join."}, "search": ["the learned potential PET-MAD, with D3's dispersion, relaxed 32 placings of 4 pairs of endings, and has a work of separation of 5.46 J/m² for this one", "TaRu ends, before relaxing and in one cell of its face, in Ru, Ta at 0.9 Å, Ru at 1.8 Å, Ta at 2.7 Å", "ZrB₁₂ ends, before relaxing and in one cell of its face, in B₆, B₃ at 1.4 Å, Zr at 2.1 Å, B₃ at 2.8 Å"], "other_endings": ["in the same DFT with TaRu ending in Ta, Ru at 0.9 Å, Ta at 1.8 Å, Ru at 2.7 Å, which ranks 0.64 J/m² behind: contact potential +2.90 eV and work of separation 4.74 J/m² (its joined cell's furthest atom, of B, moved 0.53 Å)", "in the same DFT with ZrB₁₂ ending in B₃, Zr at 0.7 Å, B₃ at 1.4 Å, B₆ at 2.8 Å, which ranks 0.96 J/m² behind: contact potential +0.77 eV and work of separation 4.57 J/m² (its joined cell's furthest atom, of Ru, moved 0.61 Å)"], "bonding": "shortest distance across 2.05 Å (B–Ru, the film's atom first); contacts within 1.17 times their covalent radii and 0.7 Å of both atoms' shortest: B–Ru 26.1 per nm² at 2.05–2.54 Å, B–Ta 23.2 per nm² at 2.20–2.94 Å", "structure": {"cell_A": [[8.604, 0.0, 0.0], [4.302, 8.01, 0.0], [0.0, 0.0, 38.4]], "symbols": "Ta Ru Ta Ru Ta Ru Ta Ru Ta Ru Ta Ru Ta Ru Ta Ru Ta Ru Ta Ru Ta Ru Ta Ru Ta Ru Ta Ru Ta Ru Ta Ru Ta Ru Ta Ru Ta Ru Ta Ru Ta Ru Ta Ru Ta Ru Ta Ru Ta Ru Ta Ru Ta Ru Ta Ru B B B Zr B B B B B B B B B B B B Zr B B B B B B B B B B B B Zr B B B B B B B B B B B B Zr B B B B B B B B B B B B Zr B B B B B B B B B B B B Zr B B B B B B B B B B B B Zr B B B B B B B B B B B B Zr B B B B B B B B B B B B Zr B B B B B B B B B", "substrate_atoms": 56, "positions_from_the_learned_potential_A": [[2.15, 0.48, 7.05], [4.3, 1.79, 7.85], [2.15, 3.13, 8.49], [2.15, 0.47, 9.59], [4.3, 1.85, 10.45], [2.15, 3.19, 11.31], [2.15, 0.62, 12.28], [4.3, 2.04, 13.19], [2.17, 3.43, 14.05], [2.14, 0.81, 15.02], [4.3, 2.13, 15.89], [2.16, 3.48, 16.72], [2.15, 0.79, 17.98], [4.31, 2.38, 18.41], [4.3, 4.48, 7.05], [6.45, 5.8, 7.85], [4.3, 7.14, 8.49], [4.3, 4.47, 9.59], [6.45, 5.86, 10.45], [4.3, 7.19, 11.31], [4.3, 4.62, 12.28], [6.45, 6.05, 13.19], [4.3, 7.42, 14.05], [4.29, 4.82, 15.01], [6.47, 6.14, 15.87], [4.29, 7.46, 16.75], [4.3, 4.9, 17.95], [6.69, 6.16, 18.34], [6.45, 0.48, 7.05], [8.6, 1.79, 7.85], [6.45, 3.13, 8.49], [6.45, 0.47, 9.59], [8.6, 1.85, 10.45], [6.45, 3.19, 11.31], [6.45, 0.62, 12.28], [8.6, 2.04, 13.19], [6.44, 3.43, 14.05], [6.45, 0.8, 15.0], [8.59, 2.13, 15.81], [6.46, 3.53, 16.7], [6.38, 0.83, 17.92], [8.56, 2.02, 18.28], [8.61, 4.48, 7.05], [10.76, 5.8, 7.85], [8.6, 7.14, 8.49], [8.61, 4.47, 9.59], [10.76, 5.86, 10.45], [8.6, 7.19, 11.31], [8.6, 4.62, 12.28], [10.75, 6.05, 13.19], [8.6, 7.43, 14.04], [8.62, 4.81, 15.0], [10.73, 6.13, 15.9], [8.6, 7.51, 16.68], [8.68, 4.63, 18.03], [10.61, 6.22, 18.4], [3.51, 2.67, 31.31], [3.52, 4.28, 31.32], [2.14, 3.49, 31.35], [5.87, 3.46, 30.52], [3.98, 1.68, 30.05], [8.29, 7.93, 30.05], [5.45, 0.81, 30.05], [1.6, 2.58, 28.6], [2.98, 1.68, 28.59], [10.2, 4.36, 28.6], [2.98, 5.25, 28.59], [4.44, 2.62, 28.59], [4.44, 4.32, 28.59], [9.22, 7.91, 27.15], [4.92, 1.7, 27.14], [3.43, 0.8, 27.14], [2.97, 3.47, 26.46], [9.66, 7.04, 25.77], [5.36, 2.57, 25.76], [2.53, 0.8, 25.77], [3.0, 5.25, 24.32], [4.38, 4.36, 24.31], [3.0, 1.69, 24.32], [4.38, 2.58, 24.31], [10.15, 7.96, 24.32], [5.84, 1.65, 24.32], [10.55, 5.27, 22.89], [2.0, 1.66, 22.85], [4.89, 3.49, 22.91], [4.42, 0.92, 22.42], [2.43, 4.4, 21.52], [2.54, 2.49, 21.44], [3.93, 3.56, 21.6], [4.24, 2.4, 20.45], [5.64, 1.45, 20.12], [8.67, 6.68, 19.66], [10.04, 7.73, 19.9], [7.24, 7.74, 20.03], [2.85, 1.54, 19.95], [12.11, 8.01, 31.31], [7.83, 1.61, 31.32], [6.44, 0.82, 31.35], [1.56, 0.79, 30.52], [3.98, 7.02, 30.05], [3.99, 5.26, 30.05], [5.45, 6.15, 30.05], [10.2, 7.92, 28.6], [11.58, 7.02, 28.59], [5.9, 1.69, 28.6], [7.28, 2.58, 28.59], [4.44, 7.95, 28.59], [8.74, 1.65, 28.59], [4.91, 5.24, 27.15], [4.92, 7.04, 27.14], [3.43, 6.14, 27.14], [7.28, 0.8, 26.46], [5.35, 4.37, 25.77], [5.36, 7.91, 25.76], [11.13, 6.14, 25.77], [7.3, 2.58, 24.32], [8.68, 1.69, 24.31], [11.61, 7.03, 24.32], [4.38, 7.92, 24.31], [5.84, 5.29, 24.32], [5.84, 6.99, 24.32], [6.38, 2.57, 22.84], [10.55, 7.08, 22.88], [0.48, 0.76, 22.82], [4.31, 6.04, 22.31], [6.91, 1.77, 21.38], [10.85, 7.96, 21.45], [8.16, 0.51, 21.38], [8.66, 0.2, 19.65], [5.62, 7.11, 19.93], [4.35, 4.14, 20.02], [5.64, 5.3, 20.06], [2.99, 5.28, 20.07], [11.68, 7.09, 20.19], [7.81, 5.34, 31.31], [7.83, 6.95, 31.32], [6.44, 6.16, 31.35], [10.17, 6.13, 30.52], [8.28, 4.35, 30.05], [8.29, 2.59, 30.05], [9.75, 3.48, 30.05], [5.9, 5.25, 28.6], [7.28, 4.35, 28.59], [5.9, 7.03, 28.6], [7.28, 7.92, 28.59], [8.74, 5.28, 28.59], [8.74, 6.99, 28.59], [9.22, 2.57, 27.15], [9.22, 4.37, 27.14], [7.74, 3.47, 27.14], [7.28, 6.14, 26.46], [1.05, 1.7, 25.77], [9.66, 5.24, 25.76], [6.83, 3.47, 25.77], [7.3, 7.92, 24.32], [8.68, 7.03, 24.31], [7.31, 4.36, 24.32], [8.68, 5.25, 24.31], [1.54, 2.62, 24.32], [10.14, 4.32, 24.32], [6.27, 7.86, 22.86], [6.4, 4.36, 22.84], [9.06, 6.2, 22.82], [8.79, 3.47, 22.38], [6.55, 6.96, 21.44], [6.91, 5.14, 21.39], [8.15, 6.38, 21.37], [8.47, 5.05, 20.33], [10.03, 4.37, 20.09], [8.48, 1.84, 20.38], [9.99, 2.61, 19.97], [6.95, 2.59, 19.73], [6.99, 4.31, 19.81]], "relaxed_positions_A": [[2.15, 0.48, 7.05], [4.3, 1.79, 7.85], [2.15, 3.13, 8.49], [2.15, 0.47, 9.59], [4.3, 1.85, 10.45], [2.15, 3.19, 11.31], [2.15, 0.62, 12.28], [4.3, 2.04, 13.19], [2.18, 3.47, 14.07], [2.15, 0.84, 15.0], [4.3, 2.14, 15.89], [2.16, 3.5, 16.68], [2.14, 0.85, 17.98], [4.34, 2.45, 18.43], [4.3, 4.48, 7.05], [6.45, 5.8, 7.85], [4.3, 7.14, 8.49], [4.3, 4.47, 9.59], [6.45, 5.86, 10.45], [4.3, 7.19, 11.31], [4.3, 4.62, 12.28], [6.45, 6.05, 13.19], [4.3, 7.45, 14.07], [4.3, 4.88, 15.03], [6.47, 6.16, 15.9], [4.31, 7.53, 16.7], [4.3, 4.92, 17.96], [6.68, 6.24, 18.39], [6.45, 0.48, 7.05], [8.6, 1.79, 7.85], [6.45, 3.13, 8.49], [6.45, 0.47, 9.59], [8.6, 1.85, 10.45], [6.45, 3.19, 11.31], [6.45, 0.62, 12.28], [8.6, 2.04, 13.19], [6.43, 3.47, 14.07], [6.46, 0.84, 15.01], [8.6, 2.16, 15.81], [6.48, 3.55, 16.67], [6.4, 0.86, 17.98], [8.57, 2.09, 18.3], [8.61, 4.48, 7.05], [10.76, 5.8, 7.85], [8.6, 7.14, 8.49], [8.61, 4.47, 9.59], [10.76, 5.86, 10.45], [8.6, 7.19, 11.31], [8.6, 4.62, 12.28], [10.75, 6.05, 13.19], [8.61, 7.45, 14.07], [8.62, 4.84, 14.99], [10.75, 6.17, 15.94], [8.61, 7.54, 16.67], [8.66, 4.67, 17.98], [10.55, 6.26, 18.45], [3.56, 2.69, 31.36], [3.58, 4.3, 31.37], [2.19, 3.51, 31.4], [5.92, 3.48, 30.57], [4.03, 1.7, 30.1], [8.34, 7.95, 30.1], [5.5, 0.83, 30.1], [1.65, 2.6, 28.65], [3.03, 1.7, 28.64], [10.26, 4.38, 28.65], [3.03, 5.28, 28.64], [4.49, 2.64, 28.64], [4.49, 4.34, 28.64], [9.27, 7.93, 27.2], [4.97, 1.72, 27.19], [3.49, 0.82, 27.19], [3.03, 3.49, 26.51], [9.71, 7.06, 25.82], [5.41, 2.59, 25.81], [2.58, 0.82, 25.82], [3.05, 5.28, 24.37], [4.43, 4.38, 24.36], [3.06, 1.71, 24.37], [4.43, 2.61, 24.36], [10.2, 7.98, 24.37], [5.89, 1.67, 24.37], [10.62, 5.28, 22.93], [2.05, 1.71, 22.89], [4.92, 3.53, 22.94], [4.39, 0.68, 22.27], [2.48, 4.44, 21.52], [2.58, 2.54, 21.47], [3.96, 3.6, 21.63], [4.24, 2.44, 20.48], [5.66, 1.55, 20.11], [8.64, 6.87, 19.88], [10.06, 7.82, 20.02], [7.21, 7.85, 19.99], [2.83, 1.64, 19.95], [12.16, 8.03, 31.36], [7.88, 1.63, 31.37], [6.49, 0.84, 31.4], [1.62, 0.81, 30.57], [4.03, 7.04, 30.1], [4.04, 5.28, 30.1], [5.5, 6.17, 30.1], [10.25, 7.94, 28.65], [11.63, 7.04, 28.64], [5.95, 1.71, 28.65], [7.34, 2.61, 28.64], [4.49, 7.98, 28.64], [8.79, 1.67, 28.64], [4.97, 5.26, 27.2], [4.97, 7.06, 27.19], [3.49, 6.16, 27.19], [7.33, 0.82, 26.51], [5.41, 4.39, 25.82], [5.41, 7.93, 25.81], [11.19, 6.16, 25.82], [7.35, 2.61, 24.37], [8.73, 1.71, 24.36], [11.66, 7.05, 24.37], [4.43, 7.95, 24.36], [5.9, 5.31, 24.37], [5.89, 7.01, 24.37], [6.4, 2.61, 22.89], [10.63, 7.07, 22.93], [0.55, 0.79, 22.88], [4.39, 6.11, 22.3], [6.92, 1.83, 21.42], [11.0, 7.93, 21.53], [8.23, 0.65, 21.47], [8.68, 0.27, 19.72], [5.63, 7.16, 20.03], [4.35, 4.21, 20.04], [5.63, 5.34, 20.06], [2.99, 5.33, 20.05], [11.71, 7.14, 20.15], [7.86, 5.36, 31.36], [7.88, 6.97, 31.37], [6.49, 6.18, 31.4], [10.22, 6.15, 30.57], [8.33, 4.37, 30.1], [8.34, 2.61, 30.1], [9.8, 3.5, 30.1], [5.95, 5.27, 28.65], [7.33, 4.37, 28.64], [5.95, 7.05, 28.65], [7.34, 7.95, 28.64], [8.79, 5.31, 28.64], [8.79, 7.01, 28.64], [9.27, 2.59, 27.2], [9.27, 4.39, 27.19], [7.79, 3.49, 27.19], [7.33, 6.16, 26.51], [1.1, 1.72, 25.82], [9.71, 5.26, 25.81], [6.88, 3.49, 25.82], [7.35, 7.95, 24.37], [8.73, 7.05, 24.36], [7.36, 4.38, 24.37], [8.73, 5.28, 24.36], [1.59, 2.64, 24.37], [10.2, 4.34, 24.37], [6.34, 7.92, 22.92], [6.41, 4.4, 22.89], [9.14, 6.18, 22.92], [8.8, 3.58, 22.36], [6.69, 7.07, 21.5], [6.86, 5.2, 21.44], [8.22, 6.25, 21.53], [8.5, 5.14, 20.3], [10.04, 4.43, 20.07], [8.5, 1.91, 20.4], [10.0, 2.69, 20.03], [6.97, 2.66, 19.79], [7.02, 4.37, 19.86]], "largest_force_eV_per_A": 0.076}, "run_times": ["structure search with the learned potential PET-MAD and D3 (173 atoms): 425 s on 16 vCPUs (Intel Xeon).", "r²SCAN+rVV10 relaxation of a slab in our DFT code, 7 runs (56 to 173 atoms): 69 to 661 s each on 16 vCPUs (AMD EPYC, Intel Xeon).", "r²SCAN+rVV10 single point of a slab in our DFT code, 7 runs (56 to 173 atoms): 50 to 323 s each on 16 vCPUs (AMD EPYC, Intel Xeon)."]}